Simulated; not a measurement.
{"formula": "C18H42B20", "space_group": "P-1", "property": "refractive index and optical absorption", "method": {"name": "r²SCAN+rVV10 by independent particles, moved to HSE06's gap, without excitons, local fields, phonons or spin–orbit coupling", "program": "dft", "known_error": "In our tests on three crystals of molecules or rare-gas atoms the refractive index was 6 to 9% too high, partly because their relaxed cells are denser than the measured ones."}, "notes": ["The onsets rest on HSE06's gap, which is too narrow in such crystals, and leave out excitons, which lower a real edge and so take back much of that error, or reverse it. In our two tests, that gap lay 0.3 and 0.4 eV above the measured edge of absorption.", "Coordinates of k are in the reciprocal axes of the conventional cell.", "The remaining notes are on the crystal's structure and ground state.", "In a crystal of molecules, the gap in r²SCAN+rVV10 was typically 35 to 45% narrower than by G₀W₀ in our tests."], "structure": {"cell": {"a": 7.067, "b": 9.966, "c": 10.715, "alpha": 80.83, "beta": 73.56, "gamma": 80.27}, "sites": [["C", "2i", 0.0097, 0.0355, 0.0557], ["C", "2i", 0.0542, 0.1809, 0.2822], ["C", "2i", 0.0809, 0.2472, 0.3835], ["C", "2i", 0.1169, 0.3042, 0.4637], ["C", "2i", 0.1659, 0.3779, 0.554], ["C", "2i", 0.3497, 0.3111, 0.6009], ["C", "2i", 0.3715, 0.548, 0.1919], ["C", "2i", 0.4015, 0.4061, 0.6807], ["C", "2i", 0.4175, 0.6499, 0.2678], ["H", "2i", 0.0267, 0.818, 0.2121], ["H", "2i", 0.0381, 0.3992, 0.1262], ["H", "2i", 0.0377, 0.3925, 0.639], ["H", "2i", 0.1579, 0.9895, 0.5658], ["H", "2i", 0.1912, 0.4814, 0.5055], ["H", "2i", 0.2192, 0.7497, 0.9908], ["H", "2i", 0.2207, 0.207, 0.9047], ["H", "2i", 0.2394, 0.5861, 0.1567], ["H", "2i", 0.2817, 0.9667, 0.3304], ["H", "2i", 0.2728, 0.43, 0.7633], ["H", "2i", 0.3078, 0.7226, 0.6929], ["H", "2i", 0.2892, 0.6755, 0.35], ["H", "2i", 0.3213, 0.2125, 0.659], ["H", "2i", 0.3383, 0.9896, 0.8017], ["H", "2i", 0.3464, 0.4503, 0.2526], ["H", "2i", 0.3675, 0.9378, 0.032], ["H", "2i", 0.4008, 0.2078, 0.1406], ["H", "2i", 0.4269, 0.5044, 0.62], ["H", "2i", 0.4433, 0.7466, 0.2048], ["H", "2i", 0.475, 0.2894, 0.5162], ["H", "2i", 0.496, 0.5272, 0.1065], ["B", "2i", 0.0288, 0.9377, 0.2004], ["B", "2i", 0.0341, 0.2795, 0.1379], ["B", "2i", 0.0831, 0.9541, 0.6769], ["B", "2i", 0.1169, 0.8032, 0.9222], ["B", "2i", 0.1459, 0.1708, 0.0157], ["B", "2i", 0.173, 0.7937, 0.753], ["B", "2i", 0.1804, 0.0196, 0.2608], ["B", "2i", 0.189, 0.9473, 0.8084], ["B", "2i", 0.2351, 0.0103, 0.0917], ["B", "2i", 0.2528, 0.164, 0.1462]], "relaxed_in": "r²SCAN+rVV10", "starting_structure": "a measured one from the Crystallography Open Database"}, "values": {"refractive_index_at_long_wavelengths": 1.72, "electronic_permittivity": 2.97, "refractive_index_at_589_nm": 1.75, "refractive_index_at_589_nm_by_polarisation": {"at 51° from b": 1.69, "at 38° from a": 1.7, "at 31° from c": 1.86}, "birefringence_at_long_wavelengths": 0.145, "birefringence_at_589_nm": 0.163, "abbe_number": 40, "onset_of_direct_absorption_at_1_per_μm_eV": 5.73, "onset_above_band_gap_eV": 0.01, "onset_of_direct_absorption_at_10_per_μm_eV": 5.73, "direct_absorption_at_589_nm_per_μm": 0, "efficiency_of_an_ideal_solar_cell_0.5_μm_thick_by_direct_absorption_percent": 0.0}, "ground_state": {"method": "r²SCAN+rVV10", "program": "dft", "energy_above_hull_meV_per_atom": 125, "magnetic_order": "none"}, "notes_on_the_results": {"notes": ["Every transition is moved up by 0.86 eV, which makes the least direct gap 5.73 eV, as in HSE06. That is also its band gap, to within 0.02 eV.", "The transition across r²SCAN+rVV10's least direct gap, at the zone-boundary point k = (0, 0.5, 0.5), is allowed: its Kane energy 2|p|²/m is 2.14 eV, as a mean over polarisations.", "Some polarisation reaches 1 per μm at 5.73 eV, and at 6.85 eV all of them do, a spread of 1.12 eV. The first polarisation lies at 31° from c and the last at 47° from a, 80° apart.", "Up to 13 eV, the mean ε₂, smoothed by 0.1 eV, has peaks of 2.5 at 5.9 eV, 1.4 at 6.5 eV, 3.9 at 7.7 eV and 5.0 at 11.0 eV.", "The remaining notes are on the crystal's structure and ground state.", "Its volume ends 5% smaller than in the measured structure from which it began. The calculation leaves out thermal and zero-point expansion."]}, "run_times": {"this_property": ["HSE06 single point with band energies (80 atoms, 12 k-points, bands at 6 k-points): 41 s on 32 vCPUs (Intel Xeon).", "r²SCAN+rVV10 single point with independent-particle optics (80 atoms, 32 k-points, 267 bands, k·p interpolation between the k-points): 88 s on 16 vCPUs (Intel Xeon).", "r²SCAN+rVV10 single point with independent-particle optics (80 atoms, 32 k-points, 1 k-point for the optics, 124 empty bands): 51 s on 16 vCPUs (Intel Xeon).", "Together these used 59 vCPU-minutes."]}}